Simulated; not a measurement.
{"formula": "HfNbC", "space_group": "Pmn2_1", "property": "orbital make-up of the electronic states", "method": {"name": "r²SCAN, with Löwdin's projections of the states", "program": "our DFT code", "known_error": "In our tests on 61 crystals, our DFT code and VASP agreed within 0.05 eV on a centre and 1 point on a share nine times in ten, but another choice of orbitals often changes a share by 10 to 60% of itself, and typically moves a centre by 0.1 eV, or by 0.3 for an early metal's d and 0.7 for a metal's p."}, "notes": ["Our DFT code projects the states on free atoms' orbitals, made orthogonal by Löwdin's method, and our own script averages over energy, so counts and shares are approximate.", "A shell's centre is the mean energy of the middle 80% of its filled states, over all its element's atoms, and its marks are the means around their 10% and 90% points. Its count includes its share of the bonds, so a formally empty shell has one too.", "Energies are from the Fermi level, and states are counted down to −17 eV. A shell may have gaps between its marks, so its centre is a mean and needn't be a level. Weight in a distant band can pull a mark far out, and the centre too.", "Densities of states are of both spins, and are converged to about 5%, except beside narrow peaks and in dips. Those at the Fermi level are averaged over about 0.1 eV, so beside a steep edge they take in its tail.", "The rest of the states lies in shells that aren't named, such as most elements' outer s, or in no orbital, as between the atoms. Most metals' empty p shells aren't projected on, so their neighbours' counts and shares take in part of that weight.", "These states are calculated without spin–orbit coupling, which would split Hf 5d."], "values": {"filled_shells": {"Hf 5d": {"electrons_per_atom": 2.9, "centre_eV": -2.44, "lower_mark_eV": null, "upper_mark_eV": -0.5}, "Nb 4d": {"electrons_per_atom": 4.0, "centre_eV": -2.41, "lower_mark_eV": -6.6, "upper_mark_eV": -0.5}, "C 2p": {"electrons_per_atom": 3.3, "centre_eV": -3.78, "lower_mark_eV": -5.4, "upper_mark_eV": -2.1}}, "states_at_the_fermi_level_per_eV_per_atom": 0.35, "mean_states_per_eV_per_atom_in_ranges_from_the_fermi_level": {"−1.5 to 0 eV": 0.66, "−0.3 to 0 eV": 0.42, "0 to 0.3 eV": 0.37, "0 to 1.5 eV": 0.49}, "shares_at_the_fermi_level_percent": {"Nb 4d": 53, "Hf 5d": 36, "C 2p": 6, "the rest": 5}, "states_at_the_fermi_level_per_eV_per_atom_of_its_element": {"Hf 5d": 0.38, "Nb 4d": 0.56, "C 2p": 0.062}}, "structure": {"cell": {"a": 3.246, "b": 5.212, "c": 5.378}, "sites": [["Hf", "2a", 0, 0.0274, 0], ["Nb", "2a", 0, 0.4727, 0.3687], ["C", "2a", 0, 0.7404, 0.686]], "relaxed_in": "r²SCAN", "starting_structure": "a calculated one from the Alexandria database"}, "ground_state": {"method": "r²SCAN", "program": "our DFT code", "energy_above_hull_meV_per_atom": 102, "magnetic_order": "none"}, "notes_on_the_results": {"notes": ["Part of Hf 5d lies far down, among the s bands, which pull its lower mark down to −7.5 eV, so that isn't given as a value.", "Within 1.5 eV of the Fermi level the density of states, per eV and atom and averaged over about 0.1 eV, is highest (0.89) at −1.20 eV. It stays above half of that from −2.12 to −0.18 eV, which reaches beyond those 1.5 eV. Within 1.5 eV of the Fermi level it is lowest (0.35) at the Fermi level."]}, "run_times": {"this_property": ["Our DFT code, r²SCAN single point with density of states (6 atoms, 539 k-points, 3,120-point k-mesh for the density of states): 47 s on 16 vCPUs (AMD EPYC)."]}}